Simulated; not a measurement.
{"formula": "Ni0.75Pd2.25B", "space_group": "Pnma", "property": "random alloy", "of": {"alloy": "(Ni1-xPdx)3B", "x": 0.75}, "method": {"name": "r²SCAN on a special quasirandom cell of 64 atoms, at 0 K and without the entropy of mixing", "program": "The DFT code, and icet 4.0 for the arrangement", "known_error": "We have no test on such alloys, and in our tests on eight alloys of two metals, the mixing energy missed the measured or fitted one by 17 meV per atom on average, and by 48 in Cu–Au."}, "notes": ["Neither end member was found to have moments, and the cell was calculated without spin.", "The distances are means over each shared site's 2 nearest atoms.", "Ni is spread evenly over 2 kinds of site, though real atoms may prefer one."], "structure": {"cell": {"a": 5.397, "b": 7.38, "c": 4.772}, "sites": [[{"Ni": 0.25, "Pd": 0.75}, "4c", 0.0369, 0.25, 0.1525], [{"Ni": 0.25, "Pd": 0.75}, "8d", 0.1798, 0.07, 0.6709], ["B", "4c", 0.3872, 0.25, 0.9391]], "relaxed_in": "r²SCAN", "starting_structure": "one between the relaxed Ni3B and Pd3B, both begun in the structure of Ni3B, which is a measured one from the Crystallography Open Database"}, "values": {"mixing_energy_meV_per_atom": 57.9, "interaction_parameter_eV_per_shared_site": 0.412, "formation_energy_eV_per_atom": -0.202, "density_g_per_cm3": 10.28, "volume_Å3_per_atom": 11.88, "volume_above_vegards_law_percent": 1.1, "mean_nearest_neighbour_distances_Å": {"Ni–B": 2.05, "Pd–B": 2.17}}, "ground_state": {"method": "r²SCAN", "program": "dft", "energy_above_hull_meV_per_atom": 61}, "notes_on_the_results": {"notes": ["Among measured and predicted phases the hull is of Pd4B (C2/c), Ni2B (I4/mcm) and Pd3B (Pnma), and lies 3 meV per atom below the end members in this structure, from which the mixing energy is taken.", "The mixing energy takes the end members on the cell's own k-points, and would be 57.7 meV per atom with them on their usual meshes. In our tests on small cells of metals, the k-points left errors of up to 4 meV per atom in the mixing energy.", "The structure is the supercell's average, in Ni3B's symmetry, and the atoms lie up to 0.22 Å from its sites. A learned potential took the relaxation's first steps, and DFT finished it.", "The formation energy is relative to fcc Pd (ferromagnetic in r²SCAN, unlike the real metal; the moments lower that metal by about 10 meV per Pd atom), ferromagnetic fcc Ni and α-rhombohedral B."]}, "run_times": {"this_property": ["r²SCAN single point, 10 runs (16 atoms): from 16 s (72 k-points, spin-polarised) to 74 s (240 k-points, spin-polarised, light settings) on 4 vCPUs, summing to 6.2 min.", "r²SCAN single point, 2 runs (16 atoms, 240 k-points, spin-polarised, light settings): 11 to 12 s each on 16 vCPUs (AMD EPYC).", "r²SCAN relaxation (16 atoms, 240 k-points, 8 steps): 29 s on 16 vCPUs (Intel Xeon).", "r²SCAN single point with band energies (16 atoms, 320 k-points, bands at 270 k-points): 36 s on 4 vCPUs (AMD EPYC 9R45).", "The learned potential PET-MAD, first guess at the structure, which DFT may not use (16 atoms): 14 s on 4 vCPUs (AMD EPYC).", "r²SCAN single point, 3 runs (16 atoms): from 22 s (48 k-points, spin-polarised) to 33 s (180 k-points, light settings) on 4 vCPUs (Intel Xeon), summing to 77 s.", "r²SCAN single point, 6 runs: from 6 s (16 atoms, 180 k-points, spin-polarised, light settings) to 6.4 min (64 atoms, 150 k-points) on 16 vCPUs, summing to 7.8 min.", "r²SCAN relaxation, 2 runs: 39 s (16 atoms, 200 k-points, 7 steps) and 8.4 min (64 atoms, 60 k-points, 5 steps) on 16 vCPUs (Intel Xeon).", "r²SCAN relaxation (16 atoms, 72 k-points, 5 steps): 34 s on 4 vCPUs (Intel Xeon).", "r²SCAN single point with band energies (16 atoms, 240 k-points, bands at 222 k-points): 40 s on 16 vCPUs (Intel Xeon).", "The learned potential PET-MAD, relaxations of the shaken end members, with the choice of their supercell (64 atoms): 45 s on 4 vCPUs (AMD EPYC).", "icet and the learned potential PET-MAD, search for a special quasirandom structure, and its relaxation to start DFT from (64 atoms): 71 s on 4 vCPUs (AMD EPYC).", "Together these used 5.6 vCPU-hours.", "Its runs, timed or not, include those on its pure end members."]}}